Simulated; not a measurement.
{"material": "amorphous Ga₉Se₈₂S₉", "family": "infrared chalcogenide glasses", "design": {"base": "Se", "second": "Ga", "second_percent": 9, "third": "S", "third_percent": 9, "fourth": null, "fourth_percent": 0}, "nominal_atomic_percent": {"Ga": 9.0, "S": 9.0, "Se": 82.0}, "method": "One cell of this glass, which learned potentials quenched from the melt and DFT then relaxed. One cell's values scatter about the glass's. The melts were cooled under a load, which was chosen to bring six trial glasses near their measured densities. So fast a quench leaves more disorder than a real glass has, and the composition may really crystallise or unmix. VASP then calculated the cells in r²SCAN+rVV10 at one k-point, without spin. A cell counts as relaxed if no force is over 0.15 eV/Å. A learned potential proposes how the ions follow a strain or a field, and directions in which it slides are pinned. That can leave one cell's modulus a fifth too high. The moduli are Voigt's averages, an upper bound. Neighbours are counted within 0.4 Å of the sum of their covalent radii but not across four-membered rings, and their means are over the atoms. The mean bond length averages each kind of bond's median. The formation energy is from the elements' crystals and molecules, whose runs had their own cutoff and k-meshes, with no correction. The electrons' responses are plain r²SCAN's. The spectrum is of independent electrons on a finer mesh, with the empty bands raised by HSE06's shift. Tauc's line is fitted where α is 100,000 to 400,000 per cm. The index is at 1550 nm, from that spectrum alone. The index leaves out the defects' absorption, below the Tauc gap or under 0.25 eV in r²SCAN. A nearly gapless cell's index can be a fifth from the others'.", "check_against_measurements": {"summary": "Against measurements on chalcogenide films and glasses, this method's mean error, and its root-mean-square error in a change, were: density 3% low and 4% (32 cases, and 1 with no value); Young's modulus 14% low and 20% (32 cases); index 7% high and 11% (18 cases); dielectric constant κ 4% high and 24% (8 cases, and 2 with no value); Tauc gap 22% low and 29% (27 cases). Over amorphous materials of all sorts, they were 1% high and 2% for 50 bond lengths, and 1% high and 13% for 53 coordination numbers. Between like materials the Tauc gap did no better than predicting no change. There were too few cases to judge dielectric constant κ. No formation energy or thermal conductivity was compared.", "properties": {"density": {"bar": "met", "least_change_taken_as_resolved": "10%"}, "Young's modulus": {"bar": "missed, with an error in a change of 20%, against a bar of 13% and 44% for predicting no change", "least_change_taken_as_resolved": "22%"}, "refractive index": {"bar": "missed, with an error in a change of 11%, against a bar of 3.5% and 22% for predicting no change", "least_change_taken_as_resolved": "13%"}, "mean bond length": {"bar": "missed, with an error in a change of 2.7% among films, against a bar of 2% and 22% for predicting no change", "least_change_taken_as_resolved": "4%"}, "mean coordination number": {"bar": "missed, with an error in a change of 13% (15% among films), against a bar of 10% and 69% for predicting no change", "least_change_taken_as_resolved": "17%"}}, "failed": {"Tauc gap, between like materials": "an error in a change of 29%, against a bar of 9% and 24% for predicting no change"}}, "atoms_in_the_cell": {"Ga": 10, "S": 9, "Se": 84}, "density_g_per_cm3": 4.155, "youngs_modulus_gpa": 13.838, "mean_coordination": 2.272, "mean_bond_length_angstrom": 2.355, "formation_energy_ev_per_atom": -0.075, "bulk_modulus_gpa": 11.11, "shear_modulus_gpa": 5.354, "failures": [], "structure_from_the_learned_potential": {"cubic_cell_side_angstrom": 14.477, "positions_angstrom": {"Ga": [[6.632, 6.339, 8.685], [6.101, 6.926, 12.208], [8.121, 9.045, 0.095], [4.978, 9.412, 9.441], [8.649, 3.559, 8.134], [11.326, 9.386, 8.387], [7.808, 9.363, 7.115], [12.012, 7.951, 11.098], [8.492, 9.012, 10.643], [9.31, 5.455, 11.149]], "S": [[11.327, 14.034, 4.796], [12.941, 6.195, 2.217], [8.7, 7.038, 9.534], [9.432, 14.148, 9.559], [1.791, 5.008, 0.299], [5.008, 7.218, 10.16], [9.96, 9.37, 6.623], [7.11, 9.029, 12.471], [13.727, 5.626, 3.985]], "Se": [[13.624, 2.141, 5.919], [13.036, 10.71, 5.539], [4.457, 6.956, 13.958], [14.346, 7.746, 1.388], [12.338, 7.259, 8.854], [0.527, 3.429, 1.296], [3.248, 9.786, 12.668], [2.912, 5.705, 7.335], [10.055, 3.474, 10.069], [4.058, 9.504, 7.218], [9.23, 2.446, 2.237], [8.692, 11.593, 4.546], [5.955, 14.316, 10.173], [0.721, 8.725, 8.49], [2.664, 6.955, 5.435], [2.642, 12.333, 0.862], [2.029, 1.647, 4.193], [3.361, 9.927, 3.56], [1.162, 8.076, 10.688], [1.663, 14.234, 11.83], [11.639, 9.708, 0.509], [14.408, 8.839, 5.262], [6.688, 0.877, 6.705], [5.842, 14.374, 13.719], [2.253, 14.401, 9.532], [13.342, 14.33, 5.728], [1.356, 3.71, 11.134], [6.702, 10.813, 5.449], [3.772, 1.899, 1.459], [1.667, 10.538, 2.015], [8.967, 6.902, 0.674], [0.464, 12.213, 11.881], [9.616, 3.501, 0.147], [13.602, 4.316, 11.448], [4.957, 8.513, 2.603], [5.463, 5.262, 0.745], [12.924, 6.955, 5.548], [10.643, 10.047, 10.692], [6.339, 4.031, 8.452], [11.452, 9.317, 2.934], [5.498, 13.058, 3.055], [12.775, 12.89, 12.429], [9.711, 10.871, 0.013], [8.044, 14.41, 0.07], [4.287, 13.372, 5.194], [13.96, 9.064, 12.031], [11.899, 0.166, 1.288], [9.24, 0.886, 12.807], [5.12, 2.099, 14.03], [11.536, 12.915, 2.942], [7.304, 4.922, 12.325], [8.894, 5.249, 4.802], [0.473, 6.519, 13.932], [6.444, 7.499, 6.619], [10.425, 3.701, 3.774], [12.859, 1.14, 9.354], [9.219, 9.428, 3.214], [5.426, 5.112, 4.523], [12.029, 3.358, 0.169], [5.44, 2.793, 4.397], [4.332, 11.127, 14.25], [11.474, 13.785, 8.819], [2.169, 13.686, 4.469], [6.588, 10.03, 1.738], [1.633, 1.528, 0.511], [12.184, 2.729, 7.768], [8.922, 1.56, 6.791], [7.682, 13.534, 3.365], [3.558, 2.355, 5.75], [4.164, 1.251, 9.731], [2.046, 10.604, 7.821], [3.664, 10.962, 10.711], [13.617, 13.736, 0.075], [7.181, 6.241, 2.059], [9.232, 13.302, 11.559], [12.632, 2.467, 12.592], [10.937, 6.485, 12.594], [0.694, 4.882, 7.717], [7.185, 10.442, 9.214], [3.328, 5.637, 3.562], [12.949, 11.144, 7.823], [6.396, 13.45, 8.007], [9.941, 5.243, 6.865], [1.322, 2.973, 8.88]]}}, "structure_relaxed_by_dft": {"cubic_cell_side_angstrom": 14.494, "positions_angstrom": {"Ga": [[6.671, 6.324, 8.627], [6.081, 6.592, 12.18], [8.125, 9.128, 0.077], [4.883, 9.304, 9.521], [8.737, 3.459, 8.134], [11.216, 9.44, 8.516], [7.715, 9.451, 7.159], [11.891, 8.04, 11.231], [8.414, 8.946, 10.669], [9.357, 5.469, 11.084]], "S": [[11.577, 14.182, 4.939], [12.579, 6.175, 2.439], [8.731, 7.029, 9.471], [9.623, 14.206, 9.696], [1.563, 5.07, 0.721], [5.017, 7.045, 10.124], [9.893, 9.343, 6.716], [7.097, 8.703, 12.534], [13.554, 5.613, 4.142]], "Se": [[14.102, 2.037, 6.08], [12.847, 10.813, 5.715], [4.562, 6.328, 14.008], [13.883, 7.731, 1.534], [12.317, 7.329, 8.988], [0.315, 3.411, 1.555], [2.738, 8.732, 12.352], [2.969, 5.808, 7.312], [10.285, 3.578, 9.934], [4.059, 9.569, 7.262], [8.854, 2.595, 2.075], [8.859, 11.638, 4.631], [6.183, 14.233, 10.043], [0.582, 8.848, 7.924], [2.6, 6.913, 5.349], [3.346, 12.098, 0.433], [2.217, 1.765, 4.139], [3.08, 9.898, 3.285], [0.95, 7.991, 11.049], [1.805, 14.327, 11.795], [11.431, 9.903, 0.372], [14.385, 8.767, 5.645], [6.931, 0.766, 6.581], [5.429, 0.197, 13.274], [2.455, 14.208, 9.482], [13.668, 14.255, 5.727], [1.278, 3.927, 11.402], [6.774, 10.943, 5.42], [3.682, 2.14, 1.273], [1.853, 10.543, 1.376], [9.138, 7.247, 1.131], [0.518, 12.379, 12.068], [9.478, 3.808, 0.113], [13.51, 4.45, 11.531], [4.719, 8.427, 2.481], [6.044, 5.009, 0.789], [12.808, 6.884, 5.755], [10.493, 10.104, 10.798], [6.456, 3.999, 8.294], [11.419, 9.668, 2.809], [5.859, 13.309, 2.904], [12.838, 13.148, 12.467], [9.488, 11.113, 14.461], [7.496, 0.163, 14.424], [4.422, 13.335, 4.925], [13.763, 9.169, 12.247], [11.853, 0.346, 1.366], [9.133, 0.914, 12.945], [4.596, 2.361, 13.616], [11.503, 13.113, 3.041], [7.366, 4.623, 12.07], [9.064, 5.272, 4.838], [0.272, 6.51, 14.202], [6.421, 7.55, 6.603], [10.178, 3.423, 3.798], [13.127, 1.243, 9.52], [9.19, 9.504, 3.244], [5.497, 5.116, 4.612], [11.865, 3.484, 0.149], [5.612, 2.811, 4.353], [4.982, 10.712, 13.962], [11.713, 13.893, 9.09], [2.415, 13.767, 4.02], [6.241, 10.092, 1.5], [1.454, 1.533, 0.681], [12.506, 2.664, 7.762], [9.178, 1.447, 6.89], [8.064, 13.619, 3.378], [3.779, 2.229, 5.743], [4.322, 1.091, 9.577], [2.019, 10.688, 7.705], [3.613, 10.564, 11.15], [13.601, 13.931, 0.175], [7.214, 6.424, 2.267], [9.406, 13.369, 11.721], [12.408, 2.587, 12.547], [10.788, 6.534, 12.657], [0.824, 4.829, 7.809], [7.061, 10.418, 9.333], [3.459, 5.596, 3.52], [12.848, 11.21, 7.948], [6.669, 13.356, 7.877], [10.162, 5.183, 6.838], [1.495, 3.081, 9.182]]}}, "run_times": ["melt and quench on a learned NEP in LAMMPS, and an anneal on PET-MAD-S 1.6, 6 runs (97 to 103 atoms): 897 to 1,185 s each on 4 vCPUs (AMD EPYC).", "r²SCAN+rVV10 relaxation in VASP, 6 runs (97 to 103 atoms): 722 to 3,375 s each on 16 vCPUs (AMD EPYC, Intel Xeon).", "a step, with no result, 4 runs: 79 to 157 s each on 16 vCPUs (AMD EPYC, Intel Xeon).", "r²SCAN+rVV10 elastic constants in VASP, 6 runs (97 to 103 atoms): 1,107 to 1,722 s each on 16 vCPUs (AMD EPYC, Intel Xeon).", "HSE06 levels in VASP, 4 runs (97 to 103 atoms): 223 to 566 s each on 16 vCPUs (AMD EPYC, Intel Xeon).", "r²SCAN optical spectrum in VASP, 4 runs (97 to 103 atoms): 623 to 1,206 s each on 16 vCPUs (AMD EPYC, Intel Xeon)."]}